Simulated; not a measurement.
{"formula": "Ba4PtO6", "space_group": "R-3c", "property": "relaxed structure and formation energy", "method": {"name": "r²SCAN", "program": "dft", "known_error": "On oxides and halides in our tests, it missed measured formation enthalpies by 0.07 eV per atom and volumes by 1% on average. Its competing phases and elements may have used any of our builds. Put on one zero, their energies agreed within 0.13 meV per atom in nine of ten, but about one magnetic run in fifty ended in another state."}, "notes": ["A learned potential took the relaxation's first steps, and DFT finished it. No distortion of lower symmetry was looked for, except any that an order of spins or orbitals brings, so the crystal may be unstable against one.", "The values with spin–orbit coupling rest on a further run, with no atom moved. All the others leave it out.", "The hull is built from a list of measured and predicted phases of these elements, in the same method. Most of those were relaxed by a learned potential and then loosely by DFT, which in a few left the potential's cell as it was.", "In our tests the cohesive energies of 22 transition metals missed by 0.4 eV per atom on average, and a compound carries its elements' errors in proportion.", "A label such as Ba1 counts that element's sites, in the structure's order.", "The formation energy is relative to bcc Ba, fcc Pt and O₂ molecules.", "Our list of phases has no other structure of this formula, so none was compared.", "In our tests on compounds of Rh, Ir, Pd, Pt or Au with oxygen or a halogen, the gap in r²SCAN was typically 30 to 50% narrower than HSE06's, which may itself be too wide."], "values": {"formation_energy_eV_per_atom": -2.368, "energy_above_hull_meV_per_atom": 0, "cohesive_energy_eV_per_atom": 5.17, "band_gap_eV": 2.21, "gap_is_direct": false, "least_direct_gap_eV": 2.3, "density_g_per_cm3": 7.25, "volume_Å3_per_atom": 17.5, "magnetic_order": "none", "formation_energy_with_spin_orbit_eV_per_atom": -2.376, "band_gap_with_spin_orbit_eV": 2.22, "least_direct_gap_with_spin_orbit_eV": 2.31, "dimensions_of_bonding": 3, "is_polar": false, "nearest_neighbours_Å": {"Pt–O": 2.09, "Ba–O": 2.62}, "neighbours": {"Ba1": "6 O at 2.62 Å [distorted BaO₆ trigonal prism]", "Ba2": "8 O at 2.73 to 2.87 Å", "Pt": "6 O at 2.09 Å [PtO₆ octahedron]", "O": "1 Pt at 2.09 Å and 5 Ba at 2.62 to 2.87 Å"}, "shortest_distances_of_other_pairs_Å": {"Ba–Pt": 3.18, "Ba–Ba": 3.78}, "lowest_mixture_of_other_formulas": [{"formula": "Ba5Pt2O9", "space_group": "P321", "share_of_atoms": 0.727, "formation_energy_eV_per_atom": -2.183, "structure_is_from": "the Materials Project"}, {"formula": "BaO", "space_group": "Fm-3m", "share_of_atoms": 0.273, "formation_energy_eV_per_atom": -2.759, "structure_is_from": "the Materials Project"}], "energy_above_that_mixture_meV_per_atom": -27}, "measured": ["Measured at an unlisted temperature: a = 10.210 Å and c = 12.617 Å (Acta Crystallographica C 45, 1672, 1989; COD 2020349). The relaxed volume is 1.4% larger. In the measured cell, the relaxed fractional coordinates put every atom within 0.02 Å of its measured place.", "Measured: volume 17.26 Å³/atom (diffraction)."], "structure": {"cell": {"a": 10.244, "c": 12.706}, "sites": [["Ba", "6a", 0, 0, 0.25], ["Ba", "18e", 0.3689, 0, 0.25], ["Pt", "6b", 0, 0, 0], ["O", "36f", 0.0217, 0.1769, 0.4057]], "relaxed_in": "r²SCAN", "before_relaxation": {"source": "a measured one from the Crystallography Open Database", "space_group": "R-3c", "cell": {"a": 10.21, "c": 12.617}, "sites": [["Ba", "6a", 0, 0, 0.25], ["Ba", "18e", 0.369, 0, 0.25], ["Pt", "6b", 0, 0, 0], ["O", "36f", 0.0218, 0.1774, 0.4047]]}}, "notes_on_the_results": {"notes": ["Through its 6 O, Ba1 shares faces with 2 Pt, edges with 9 Ba, and corners with 6 Ba (Ba–O–Ba 173°). Through its 8 O, Ba2 shares faces with 4 Ba and 2 Pt, edges with 7 Ba, and corners with 6 Ba and 2 Pt. Through its 6 O, Pt shares faces with 8 Ba, and corners with 6 Ba.", "The relaxed crystal is itself among the listed phases, one from the Materials Project, and the Materials Project or the COD lists a sample in its space group.", "No moments survive from a start with parallel spins.", "The band gap is indirect, from Γ to a point near k = (0.32, 0.32, 0). The least direct gap lies at Γ. Here k is in the reciprocal axes of the conventional cell."]}, "run_times": {"relaxation_and_ground_state": ["r²SCAN single point, 3 runs (22 atoms): from 10 s (3×3×3 k-mesh) to 21 s (32 k-points, spin-polarised) on 4 vCPUs (AMD EPYC), summing to 49 s.", "r²SCAN relaxation (22 atoms, 32 k-points, 4 steps): 7 s on 16 vCPUs (AMD EPYC).", "r²SCAN single point with band energies, 2 runs (22 atoms, 32 k-points): 8 s (bands at 24 k-points) and 11 s (bands at 35 k-points) on 16 vCPUs (AMD EPYC).", "r²SCAN+SOC single point with band energies (22 atoms, 3×3×3 k-mesh, bands at 9 k-points): 16 s on 16 vCPUs (AMD EPYC).", "Together these used 14 vCPU-minutes."]}}